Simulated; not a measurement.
{"formula": "TiNiAs", "space_group": "Pnma", "property": "Bader charges", "method": {"name": "r²SCAN, with Bader's analysis of the density", "program": "our DFT code", "known_error": "In our tests on over 100 crystals, our DFT code's and VASP's mean charges of an element differed by 0.01 e in the median, and by about 0.3 e at most, in perchlorates, where our DFT code's match a calculation with all the electrons."}, "notes": ["A Bader charge is not an oxidation state: in a salt it's usually smaller, and in an alloy it also counts how the atoms share the space.", "Our own script averages the atoms' charges, and gives any maximum of the density on a bond between two like atoms of a non-metal or metalloid to those atoms.", "Electrons between the atoms, as in an electride, count as an atom's unless the density has a maximum there."], "caution": "The crystal's structure or ground state is in some doubt; see the notes after the results.", "values": {"mean_charges_e": {"Ti": 1.36, "Ni": -0.24, "As": -1.12}, "mean_basin_volumes_Å3": {"Ti": 10.4, "Ni": 12.2, "As": 18.2}}, "structure": {"cell": {"a": 6.213, "b": 3.702, "c": 7.101}, "sites": [["Ti", "4c", 0.0247, 0.25, 0.1778], ["Ni", "4c", 0.1485, 0.25, 0.565], ["As", "4c", 0.2683, 0.25, 0.8788]], "relaxed_in": "r²SCAN", "starting_structure": "a calculated one from the Materials Project"}, "ground_state": {"method": "r²SCAN", "program": "our DFT code", "energy_above_hull_meV_per_atom": 0, "magnetic_order": "none"}, "notes_on_the_results": {"notes": ["The remaining notes are on the crystal's structure and ground state.", "Learned potentials relaxed some other structures of this formula and put them higher, and DFT didn't calculate them, so one may still be lower."]}, "run_times": {"this_property": ["Our DFT code, r²SCAN single point with Bader charges (12 atoms, 540 k-points): 56 s on 4 vCPUs (AMD EPYC)."]}}